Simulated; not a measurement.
{"formula": "Mg", "space_group": "P6_3/mmc", "property": "relaxed structure and ground state", "method": {"name": "revPBE+D3", "program": "dft", "in_general": "The crystal is relaxed with density functional theory in a plane-wave PAW code, using revPBE+D3, with spin. That is revPBE, a GGA functional, with the D3(BJ) correction for dispersion forces. DFT starts from a learned potential's guess (PET-MAD or PET-OMat) where that lies near the starting structure, and from the starting structure too where the guess goes far. A few collinear magnetic orders are tried wherever a moment survives, and the relaxation keeps the starting symmetry unless such an order lowers it. All this is at 0 K, for perfectly ordered crystals, without zero-point energy, spin–orbit coupling or a Hubbard U."}, "values": {"volume_Å3_per_atom": 21.23, "density_g_per_cm3": 1.9, "formation_energy_eV_per_atom": 0.0, "band_gap_eV": 0.0, "magnetic_order": "none"}, "structure": {"cell": {"a": 3.115, "c": 5.055}, "sites": [["Mg", "2c", "1/3", "2/3", 0.25]], "relaxed_in": "revPBE+D3", "starting_structure": "a measured one from the Crystallography Open Database", "before_relaxation": {"space_group": "P6_3/mmc", "cell": {"a": 3.209, "c": 5.21}, "sites": [["Mg", "2c", "1/3", "2/3", 0.25]]}}, "measured": ["Measured at 298 K: a = 3.209 Å and c = 5.210 Å (Straumanis, Journal of Applied Physics, 1949; COD 9012001). The relaxed volume is 8.6% smaller."], "notes_on_the_results": {"notes": ["Relaxed Mg: space group P6_3/mmc, 2 atoms in the primitive cell, 21.23 Å³ per atom, 1.90 g/cm³", "Neighbours: Mg has 12 Mg (6 at 3.10 and 6 at 3.11 Å) [anticuboctahedron].", "Formation energy: 0.000 eV per atom, from hcp Mg (space group P6_3/mmc).", "Magnetism: no moments survive from a start with parallel spins.", "Band gap (revPBE+D3): none, so it is a metal. The density of states at the Fermi level, averaged over about 0.1 eV, is 0.39 per eV per atom."]}, "run_times": {"this_calculation": ["revPBE+D3 single point (2 atoms, 245 k-points, spin-polarised): 1 s on 4 vCPUs (AMD EPYC).", "revPBE+D3 relaxation, 2 runs (2 atoms): 5 s (2,560 k-points, 5 steps) and 5 s (5,733 k-points, 4 steps) on 4 vCPUs (AMD EPYC).", "revPBE+D3 single point with band energies (2 atoms, 1,352 k-points, bands at 356 k-points): 2 s on 4 vCPUs (AMD EPYC).", "s-dftd3, D3 dispersion energies at several volumes (2 atoms): 1 s on 4 vCPUs (AMD EPYC).", "Together these used 56 vCPU-seconds."]}}